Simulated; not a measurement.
{"formula": "Na2SO4", "space_group": "Fddd", "property": "Bader charges", "method": {"name": "r²SCAN, with Bader's analysis of the density", "program": "our DFT code", "known_error": "In our tests on over 100 crystals, our DFT code's and VASP's mean charges of an element differed by 0.01 e in the median, and by about 0.3 e at most, in perchlorates, where our DFT code's match a calculation with all the electrons."}, "notes": ["A Bader charge is not an oxidation state: in a salt it's usually smaller, and in an alloy it also counts how the atoms share the space.", "Our own script averages the atoms' charges, and gives any maximum of the density on a bond between two like atoms of a non-metal or metalloid to those atoms.", "The remaining notes are on the crystal's structure and ground state.", "The gap in r²SCAN is typically 20 to 30% too narrow, by our tests."], "values": {"mean_charges_e": {"Na": 0.9, "S": 4.07, "O": -1.47}, "mean_basin_volumes_Å3": {"Na": 8.6, "S": 3.4, "O": 16.6}}, "structure": {"origin_choice": 2, "cell": {"a": 5.855, "b": 9.73, "c": 12.268}, "sites": [["Na", "16f", 0.125, 0.4401, 0.125], ["S", "8a", 0.125, 0.125, 0.125], ["O", "32h", 0.0213, 0.285, 0.4433]], "relaxed_in": "r²SCAN", "starting_structure": "a measured one from the Crystallography Open Database"}, "ground_state": {"method": "r²SCAN", "program": "our DFT code", "energy_above_hull_meV_per_atom": 0, "magnetic_order": "none"}, "run_times": {"this_property": ["Our DFT code, r²SCAN single point with Bader charges (14 atoms, 245 k-points): 17 s on 4 vCPUs (AMD EPYC)."]}}